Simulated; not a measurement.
{"formula": "Sc2NiRh", "space_group": "Fm-3m", "property": "optical response and colour of a metal", "method": {"name": "r²SCAN", "program": "dft", "known_error": "In our tests on 21 metals, its reflectance near 633 nm missed the measured one by 4 percentage points in the median, but by 19 to 28 in copper, TiN and AuAl₂, and in an earlier test by 38 in VN."}, "notes": ["The spectrum is that of independent particles, without local fields or spin–orbit coupling. The free electrons' damping isn't calculated, but taken as 0.1 eV. The transitions between bands are smeared by 0.1 eV, and their lifetimes, which would smooth peaks and dips, are left out.", "A reflectance is a flat surface's at normal incidence, and the colour is that of its mirror reflection in daylight. They and ε are means over polarisations. The film is free-standing and has that mean ε, and the sunlight is AM1.5G. The sphere is far smaller than the wavelength, and a value for a range is a mean over photon energy. The dip is the lowest clear local minimum from 390 to 750 nm, and its place is only rough.", "The lowest plasmon is taken as the first energy at which ε₁ rises through zero with an ε₂ under 2, or under 5 if that zero is sharp. The strongest peak of energy loss can lie far higher. Over 8 eV ε₁ often grazes zero, so the plasmon can be many eV wide, and another zero could have counted. Its energy hasn't been tested against measurement."], "values": {"unscreened_plasma_energy_of_free_electrons_eV": 5.81, "lowest_plasmon_eV": 11.45, "interband_onset_eV": null, "reflectance_percent": {"450 nm": 31, "550 nm": 33, "633 nm": 49, "650 nm": 51}, "permittivity_at_633_nm": {"ε1": -3.2, "ε2": 8.4}, "dip_in_reflectance": {"wavelength_nm": 520, "reflectance_percent": 29}, "interband_ε2": {"0.5 eV": 73, "0.75 eV": 23, "1 eV": 12, "1.25 eV": 9.9, "1.5 eV": 9.0, "2 eV": 7.7, "3 eV": 8.4, "5 eV": 10}, "plasmonic_quality_−ε1/ε2_at_633_nm": 0.38, "colour_CIELAB": {"L*": 66, "a*": 14, "b*": 7, "C*": 15}, "sunlight_absorbed_by_an_opaque_piece_percent": 41, "daylight_through_a_10_nm_film_percent": 52, "absorption_of_a_small_sphere_in_water_um2_per_um3": {"400 to 700 nm": 21, "700 to 1350 nm": 8.1}, "mean_interband_ε2_from_800_to_2500_nm": 20}, "structure": {"cell": {"a": 6.369}, "sites": [["Sc", "8c", 0.25, 0.25, 0.25], ["Ni", "4a", 0, 0, 0], ["Rh", "4b", 0.5, 0.5, 0.5]], "relaxed_in": "r²SCAN", "starting_structure": "a calculated one from the Alexandria database"}, "ground_state": {"method": "r²SCAN", "program": "dft", "energy_above_hull_meV_per_atom": 20, "magnetic_order": "none"}, "notes_on_the_results": {"notes": ["The mean ε₁ first rises through zero at 2.21 eV, but with an ε₂ of 6.5 that is too damped to count as a plasmon. The lowest zero that is sharp, or has little loss, is the plasmon at 11.45 eV.", "Up to 8 eV, the mean ε₂ of the transitions between bands has a local peak of 18 at 3.8 eV. It is already over 1 at 0.3 eV, the lowest energy that is looked at, so no onset is given. A clear window, in which it stays under 1 just above the plasmon, is looked for only where the plasmon lies under 5 eV.", "Between 0.5 and 5 eV, a small sphere of it in water absorbs with its most prominent peak at 2.12 eV, where its cross-section for each volume is 30 μm² per μm³ and ε is −1.4 + 6.8i. By 5 eV that cross-section has risen further, to 52. The sphere's plasmon needs ε₁ near −3.5 and a small ε₂."]}, "run_times": {"this_property": ["r²SCAN single point with independent-particle optics (4 atoms, 1,024 k-points, 71 bands, k·p interpolation between the k-points): 27 s on 4 vCPUs (AMD EPYC)."]}}